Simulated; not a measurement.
{"material": "amorphous SiO₂/largely crystalline HfO₂ with an oxide layer of Ag", "family": "dipole layers between amorphous silica and largely crystalline hafnia", "design": {"dopant": "Ag", "codopant": null, "share": 50}, "added_cations_1e14_per_cm2": {"Ag": 7.26}, "method": "Learned potentials made this structure. NEP89 quenched the two films, and PET-MAD relaxed them, and then, with every mass set to 25 u, melted the middle of the stack at 5000 K, held it at 3200 K for 4.5 ps, cooled it to 1400 K in 9 ps and then to 100 K, and relaxed it. r²SCAN at 500 eV (PAW, Γ point, dipole correction) then relaxed it for up to 12 steps, towards 0.12 eV/Å. Atoms tagged 0 stayed where the potentials put them, and those tagged 2 moved as one body. The undoped stacks' and crystalline oxides' values were calculated beforehand in the DFT code, with the same PAW files. A threshold shift is the vacuum step of a blank, which is the same stack with a layer of HfO₂, less this stack's.", "check_against_measurements": "This method missed its check: for six elements, differences between mean shifts were 0.32 V off, where 0.25 was allowed and predicting no change gives 0.44. That supports a large change's direction, and not its size. The other quantities are unchecked. No measured shift was compared for Ag.", "limits": "There is no silicon channel, gate metal or fixed charge, and the layer was put at the interface by hand. The potentials have no explicit long-range electrostatics. PET-MAD's energies favour large dipoles more than r²SCAN's do, so it probably exaggerates differences between layers. The slab's free faces can set its gap. The melt's height is fixed by an assumed volume for each oxide, which the added thickness mostly repeats.", "note": "This is one small glass. Its step scatters from glass to glass by 0.6 to 1.2 V, depending on the layer, so only the mean of many is a prediction. A state's shares are as the DFT code divides it among the atoms, and another division would give other shares.", "zero_of_the_shifts": "The blank only adds HfO₂ to HfO₂, which should shift nothing, yet its vacuum step lies 0.26 ± 0.05 V from that of the stack with no layer, for an unknown cause. So the zero of these shifts is unsure by about that much, and those from the blank were mostly more negative than the measured ones.", "threshold_shift_of_all_cells_V": {"mean": -0.943, "standard_error": 0.082, "cells": 121, "mean_from_the_stack_with_no_layer": -0.669}, "r2SCAN": {"vacuum_step_hafnia_less_silica_eV": -1.405, "slab_gap_eV": 2.065, "highest_filled_state_shares": {"O": 0.54, "Si": 0.03, "Hf": 0.0, "Ag": 0.43}, "lowest_empty_state_shares": {"O": 0.43, "Si": 0.01, "Hf": 0.1, "Ag": 0.46}, "threshold_shift_V": -0.222, "largest_force_left_eV_per_angstrom": 0.06, "dopants": {"Ag": {"effective_coordination_number": 2.8, "oxygen_bond_angstrom": 2.285, "share_of_its_oxygens_on_Si": 0.45, "share_of_its_oxygens_on_Hf": 0.8}}, "Si_O_Si_bridges": 43, "oxygens_on_one_Si": 10, "O_O_bonds": 0}, "structure_from_the_learned_potentials": {"cell_angstrom": [10.5, 10.5, 29.0], "elements": "O O O Si O Si Si Si O O O O O O Si O Si Si O O O O O O Si O Si O O Si Si Si O Si O O O Si Si O O O O O O O O Si O O O Si O Si O O O O O O Si O Si O Si O Si O Si O Si O O O O O O O Hf O O O O O O Hf Hf Hf O Hf O Hf O O Hf O O O O O O O O O O Hf O O Hf O O O O Hf O Hf Hf O O O O Hf O Hf O O Hf O O O Hf Hf O O Hf Hf Hf Hf O Hf Hf O O Hf O Ag O Ag O O Ag Ag Ag Ag Ag Ag", "tags": "101000111111111001111000110001010101111100111011101011100000001001110000112112112122122211111222121211211222112211112222212112211111212222212221111111111111", "positions_angstrom": [[5.693, 7.861, 11.626], [4.009, 0.845, 5.975], [7.513, 1.809, 12.886], [4.506, 9.771, 6.09], [3.148, 3.468, 6.442], [2.521, 4.906, 7.038], [3.474, 4.948, 9.989], [9.317, 2.945, 9.5], [4.994, 10.264, 12.504], [10.143, 6.042, 11.087], [6.432, 4.136, 12.442], [10.314, 9.61, 12.429], [2.258, 5.597, 10.834], [8.645, 7.61, 12.64], [4.255, 9.917, 17.269], [4.399, 2.02, 8.335], [7.486, 9.611, 6.281], [4.366, 2.071, 9.964], [3.311, 9.071, 18.311], [3.512, 0.84, 10.611], [7.549, 9.801, 11.793], [7.993, 0.663, 6.14], [10.472, 0.589, 6.524], [8.596, 8.468, 5.867], [5.996, 9.467, 11.52], [7.481, 6.259, 10.629], [9.773, 7.464, 6.423], [3.448, 8.718, 5.378], [9.188, 4.302, 8.552], [3.503, 0.384, 12.174], [3.411, 1.947, 7.037], [8.835, 6.987, 11.107], [0.634, 7.739, 5.533], [8.016, 1.205, 14.292], [2.069, 1.305, 7.695], [2.427, 9.701, 12.374], [1.327, 7.363, 12.603], [8.757, 9.25, 12.707], [1.145, 6.697, 11.135], [8.164, 3.091, 10.651], [2.666, 6.396, 6.33], [0.243, 10.16, 8.92], [9.147, 8.331, 10.233], [3.496, 3.388, 10.367], [6.804, 0.875, 15.333], [9.349, 5.873, 6.35], [5.76, 9.875, 9.98], [1.189, 8.925, 13.041], [1.219, 7.913, 10.058], [8.902, 1.745, 8.418], [5.775, 2.146, 10.772], [9.834, 4.478, 7.063], [4.865, 5.551, 10.558], [6.976, 2.823, 11.683], [0.242, 2.753, 10.119], [1.863, 9.152, 7.219], [10.144, 7.732, 7.999], [6.03, 9.548, 5.508], [9.42, 3.087, 6.258], [0.948, 4.583, 7.212], [9.185, 1.55, 6.818], [3.348, 5.159, 8.396], [5.928, 6.732, 10.463], [7.209, 9.273, 7.844], [2.166, 7.961, 6.104], [3.134, 1.629, 13.142], [10.457, 8.609, 9.295], [9.307, 1.932, 14.923], [1.078, 0.036, 7.58], [4.611, 9.432, 7.687], [5.838, 8.989, 8.642], [5.655, 7.423, 9.03], [10.08, 2.288, 17.997], [0.323, 4.222, 20.007], [1.542, 4.271, 23.569], [4.287, 1.015, 17.378], [5.831, 9.395, 17.472], [3.981, 0.762, 23.619], [1.741, 9.812, 19.508], [5.45, 7.754, 19.971], [1.577, 2.524, 21.612], [3.706, 9.435, 15.837], [1.541, 0.771, 23.566], [6.794, 7.766, 23.57], [2.776, 1.087, 19.614], [5.418, 4.265, 22.096], [0.17, 4.268, 22.094], [8.087, 6.014, 23.194], [4.881, 4.18, 19.984], [9.921, 3.36, 16.367], [6.208, 2.834, 18.122], [4.508, 6.018, 19.369], [8.422, 10.036, 14.114], [3.984, 4.264, 23.62], [5.418, 0.763, 22.097], [9.231, 0.767, 23.622], [4.356, 3.989, 15.993], [1.579, 9.516, 21.612], [8.284, 9.639, 19.097], [9.234, 4.266, 23.619], [1.279, 3.47, 15.454], [0.636, 7.254, 17.32], [9.55, 2.519, 21.804], [0.818, 9.719, 17.692], [0.621, 8.011, 19.878], [8.085, 9.514, 23.195], [9.555, 9.519, 21.806], [4.302, 2.514, 21.806], [9.636, 8.475, 18.141], [9.193, 6.63, 18.845], [6.828, 6.016, 21.61], [9.553, 6.016, 21.8], [2.725, 3.231, 18.248], [6.24, 4.219, 16.8], [5.746, 5.802, 17.853], [1.113, 2.468, 19.345], [8.084, 2.516, 23.196], [4.303, 9.513, 21.804], [6.83, 9.51, 21.613], [6.793, 4.268, 23.566], [1.543, 7.765, 23.563], [4.409, 2.245, 19.035], [1.579, 6.013, 21.607], [7.026, 9.298, 15.71], [2.726, 5.934, 18.59], [4.304, 6.014, 21.803], [0.167, 0.77, 22.096], [2.667, 6.497, 15.82], [8.6, 8.595, 16.486], [5.548, 0.711, 19.931], [0.632, 6.032, 19.054], [2.422, 4.617, 16.628], [9.235, 7.764, 23.616], [0.527, 4.749, 17.44], [0.17, 7.765, 22.091], [5.422, 7.763, 22.096], [2.834, 6.013, 23.192], [2.833, 2.515, 23.195], [3.983, 7.763, 23.62], [6.448, 9.483, 19.522], [2.835, 9.512, 23.194], [6.827, 2.514, 21.613], [6.79, 0.765, 23.566], [1.928, 8.357, 16.338], [6.41, 7.877, 14.604], [1.427, 2.47, 11.782], [0.302, 0.705, 20.01], [5.012, 3.958, 13.979], [1.133, 9.02, 14.645], [8.123, 4.243, 16.202], [8.141, 2.363, 19.447], [1.159, 1.406, 14.379], [7.68, 5.282, 19.589], [6.858, 5.998, 13.591], [4.402, 1.424, 15.032], [4.569, 6.974, 15.033]]}, "structure_after_r2SCAN": {"cell_angstrom": [10.5, 10.5, 29.0], "elements": "O O O Si O Si Si Si O O O O O O Si O Si Si O O O O O O Si O Si O O Si Si Si O Si O O O Si Si O O O O O O O O Si O O O Si O Si O O O O O O Si O Si O Si O Si O Si O Si O O O O O O O Hf O O O O O O Hf Hf Hf O Hf O Hf O O Hf O O O O O O O O O O Hf O O Hf O O O O Hf O Hf Hf O O O O Hf O Hf O O Hf O O O Hf Hf O O Hf Hf Hf Hf O Hf Hf O O Hf O Ag O Ag O O Ag Ag Ag Ag Ag Ag", "tags": "101000111111111001111000110001010101111100111011101011100000001001110000112112112122122211111222121211211222112211112222212112211111212222212221111111111111", "positions_angstrom": [[5.611, 7.854, 11.617], [4.009, 0.845, 5.975], [7.441, 1.782, 12.851], [4.506, 9.771, 6.09], [3.148, 3.468, 6.442], [2.521, 4.906, 7.038], [3.44, 4.947, 9.991], [9.275, 2.95, 9.503], [4.915, 10.262, 12.488], [10.102, 6.048, 11.092], [6.408, 4.132, 12.467], [10.229, 9.617, 12.426], [2.228, 5.614, 10.828], [8.59, 7.605, 12.653], [4.029, 9.933, 17.238], [4.399, 2.02, 8.335], [7.486, 9.611, 6.281], [4.31, 2.068, 9.962], [3.066, 9.098, 18.277], [3.448, 0.829, 10.589], [7.478, 9.772, 11.794], [7.993, 0.663, 6.14], [10.472, 0.589, 6.524], [8.596, 8.468, 5.867], [5.924, 9.458, 11.517], [7.439, 6.262, 10.655], [9.773, 7.464, 6.423], [3.448, 8.718, 5.378], [9.188, 4.302, 8.552], [3.428, 0.383, 12.159], [3.411, 1.947, 7.037], [8.795, 6.996, 11.116], [0.634, 7.739, 5.533], [7.894, 1.193, 14.277], [2.069, 1.305, 7.695], [2.345, 9.708, 12.387], [1.269, 7.368, 12.613], [8.678, 9.246, 12.724], [1.104, 6.702, 11.141], [8.095, 3.092, 10.625], [2.666, 6.396, 6.33], [0.243, 10.16, 8.92], [9.109, 8.328, 10.223], [3.431, 3.385, 10.354], [6.661, 0.894, 15.3], [9.349, 5.873, 6.35], [5.727, 9.877, 9.974], [1.1, 8.931, 13.04], [1.184, 7.922, 10.07], [8.902, 1.745, 8.418], [5.703, 2.159, 10.787], [9.834, 4.478, 7.063], [4.837, 5.536, 10.559], [6.92, 2.824, 11.674], [0.192, 2.777, 10.148], [1.863, 9.152, 7.219], [10.144, 7.732, 7.999], [6.03, 9.548, 5.508], [9.42, 3.087, 6.258], [0.948, 4.583, 7.212], [9.185, 1.55, 6.818], [3.348, 5.159, 8.396], [5.889, 6.729, 10.464], [7.209, 9.273, 7.844], [2.166, 7.961, 6.104], [3.058, 1.64, 13.108], [10.43, 8.615, 9.298], [9.181, 1.923, 14.909], [1.078, 0.036, 7.58], [4.611, 9.432, 7.687], [5.838, 8.989, 8.642], [5.655, 7.423, 9.03], [9.86, 2.302, 17.95], [0.072, 4.221, 19.979], [1.264, 4.274, 23.546], [4.051, 1.034, 17.354], [5.603, 9.421, 17.445], [3.703, 0.765, 23.596], [1.477, 9.821, 19.487], [5.186, 7.767, 19.948], [1.3, 2.527, 21.59], [3.495, 9.447, 15.805], [1.263, 0.774, 23.543], [6.516, 7.768, 23.547], [2.525, 1.094, 19.581], [5.141, 4.268, 22.073], [-0.107, 4.27, 22.071], [7.809, 6.017, 23.171], [4.651, 4.184, 19.963], [9.728, 3.381, 16.329], [5.966, 2.844, 18.09], [4.289, 6.021, 19.345], [8.307, 10.025, 14.126], [3.706, 4.267, 23.597], [5.141, 0.766, 22.074], [8.954, 0.77, 23.599], [4.169, 3.998, 15.942], [1.302, 9.518, 21.589], [8.029, 9.588, 19.088], [8.957, 4.269, 23.596], [1.098, 3.483, 15.416], [0.412, 7.246, 17.303], [9.272, 2.522, 21.781], [0.562, 9.708, 17.679], [0.367, 8.013, 19.86], [7.807, 9.517, 23.172], [9.277, 9.522, 21.783], [4.024, 2.517, 21.783], [9.385, 8.45, 18.106], [8.961, 6.607, 18.824], [6.551, 6.019, 21.587], [9.275, 6.019, 21.777], [2.505, 3.248, 18.232], [6.028, 4.227, 16.771], [5.528, 5.796, 17.837], [0.875, 2.478, 19.314], [7.806, 2.519, 23.174], [4.026, 9.516, 21.781], [6.552, 9.513, 21.59], [6.516, 4.271, 23.543], [1.265, 7.768, 23.54], [4.174, 2.25, 19.024], [1.302, 6.016, 21.584], [6.812, 9.319, 15.682], [2.506, 5.946, 18.584], [4.026, 6.016, 21.78], [-0.11, 0.772, 22.073], [2.491, 6.513, 15.832], [8.352, 8.553, 16.456], [5.288, 0.71, 19.909], [0.41, 6.033, 19.035], [2.22, 4.619, 16.604], [8.957, 7.767, 23.593], [0.325, 4.756, 17.41], [-0.107, 7.768, 22.068], [5.144, 7.766, 22.074], [2.557, 6.016, 23.169], [2.556, 2.518, 23.172], [3.706, 7.766, 23.597], [6.193, 9.486, 19.498], [2.557, 9.515, 23.171], [6.549, 2.517, 21.59], [6.513, 0.767, 23.543], [1.728, 8.355, 16.354], [6.197, 7.938, 14.535], [1.357, 2.431, 11.782], [0.05, 0.717, 19.982], [4.912, 3.964, 13.932], [0.985, 9.027, 14.64], [7.914, 4.224, 16.179], [7.913, 2.342, 19.396], [1.028, 1.403, 14.36], [7.456, 5.256, 19.575], [6.727, 6.026, 13.597], [4.205, 1.489, 15.056], [4.369, 6.986, 14.949]]}, "run_times": ["melt and quench of 2 cells with the learned potential PET-MAD, 64 runs (156 atoms): 2,082 to 5,046 s each on 4 vCPUs (AMD EPYC, Intel Xeon).", "r²SCAN relaxation, 124 runs (156 atoms): 103 to 966 s each on 16 vCPUs (AMD EPYC, Intel Xeon).", "HSE06 single point, 4 runs (156 atoms): 426 to 676 s each on 16 vCPUs (AMD EPYC, Intel Xeon)."]}